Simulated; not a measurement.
{"formula": "Fr2KPuBr6", "space_group": "Fm-3m", "property": "orbital make-up of the electronic states", "method": {"name": "r²SCAN+U (U = 1 eV on Pu), with Löwdin's projections of the states", "program": "dft", "known_error": "We haven't tested it with a U on an f shell, and without a U another choice of orbitals often changes a share by 10 to 60% of itself, and typically moves a centre by 0.1 eV, or by 0.3 for an early metal's d and 0.7 for a metal's p."}, "notes": ["The DFT code projects the states on free atoms' orbitals, made orthogonal by Löwdin's method, and our own script averages over energy, so counts and shares are approximate.", "A shell's centre is the mean energy of the middle 80% of its filled states, over all its element's atoms, and its marks are the means around their 10% and 90% points. Its count includes its share of the bonds, so a formally empty shell has one too.", "Energies are from the valence-band top, and states are counted down to −12 eV, or −17 for K 3p, Pu 6d and Br 4p. A shell may have gaps between its marks, so its centre is a mean and needn't be a level. Weight in a distant band can pull a mark far out, and the centre too.", "The U lowers the filled states of the shell that it acts on and raises the empty ones, so these figures depend on its size.", "In reality the 5f states of Pu are much changed by spin–orbit coupling and by correlation, which are left out, so their figures are only a rough guide.", "The shares of the highest filled and the lowest empty state are means over any states that are degenerate with them. Those within 0.3 eV can differ, since a flatter band nearby can outweigh that state.", "The rest of the states lies in shells that aren't named, such as most elements' outer s, or in no orbital, as between the atoms. Most metals' empty p shells aren't projected on, so their neighbours' counts and shares take in part of that weight.", "The d shell of Pu is wide enough to take in part of the neighbours' states, so its weight in the filled states can be too high.", "These states are calculated without spin–orbit coupling, which would split Br 4p.", "The remaining notes are on the crystal's structure and ground state.", "Nearly all the compounds of Fr from which the hull is built are copies of like elements' compounds, so a missing competing phase is likelier than usual.", "With spin–orbit coupling a gap in r²SCAN+U is usually too narrow, so it needn't be nearer the real one than the gap without.", "r²SCAN+U can choose the wrong magnetic order, or give one to a crystal that really has none."], "caution": "The crystal's structure or ground state is in some doubt; see the notes after the results.", "values": {"filled_shells": {"K 3p": {"electrons_per_atom": 6.0, "centre_eV": -12.63, "lower_mark_eV": -12.9, "upper_mark_eV": -12.6}, "Pu 6d": {"electrons_per_atom": 1.9, "centre_eV": null, "lower_mark_eV": null, "upper_mark_eV": -2.3}, "Pu 5f": {"electrons_per_atom": 5.3, "centre_eV": -0.56, "lower_mark_eV": -2.0, "upper_mark_eV": 0.0}, "Br 4p": {"electrons_per_atom": 5.5, "centre_eV": -2.01, "lower_mark_eV": -2.8, "upper_mark_eV": -1.3}}, "shares_within_0.3_eV_of_the_valence_band_top_percent": {"Pu 5f": 90, "Br 4p": 9, "the rest": 1}, "shares_within_0.3_eV_of_the_conduction_band_bottom_percent": {"Pu 5f": 92, "Br 4p": 6, "the rest": 2}, "shares_of_the_highest_filled_state_percent": {"Pu 5f": 100}, "shares_of_the_lowest_empty_state_percent": {"Pu 5f": 93, "Br 4p": 5, "the rest": 2}, "other_spins_edge_below_the_valence_band_top_eV": 1.19, "other_spins_edge_above_the_conduction_band_bottom_eV": 1.59, "top_and_bottom_have_opposite_spins": false}, "structure": {"cell": {"a": 11.962}, "sites": [["Fr", "8c", 0.25, 0.25, 0.25], ["K", "4a", 0, 0, 0], ["Pu", "4b", 0.5, 0.5, 0.5], ["Br", "24e", 0.2607, 0, 0]], "relaxed_in": "r²SCAN+U (U = 1 eV on Pu)", "starting_structure": "a guess, made by putting other elements into another crystal's structure, with its cell estimated from like compounds, by learned potentials and a fit to DFT's volumes"}, "ground_state": {"method": "r²SCAN+U", "program": "dft", "energy_above_hull_meV_per_atom": 0, "magnetic_order": "ferromagnetic", "kind_of_order_is_decided_in_this_method": false}, "notes_on_the_results": {"notes": ["Part of Pu 6d lies far down, among the s bands, which pull its lower mark down to −14.3 eV, and can pull its centre too, which comes out at −4.67 eV, so neither is given as a value.", "The highest energy at which K 3p holds most of the states is −12.61 eV, and the next band begins 5.75 eV above that.", "The remaining notes are on the crystal's structure and ground state.", "The ground state's moments on plutonium are the spins alone, without the orbital moments that spin–orbit coupling brings. The real moments on plutonium, and their order, may be quite different, or they may vanish.", "The magnetic order is undecided, since the lowest states are too close to rank with confidence. The spins lie 8.4 Å or more apart and hardly couple, so they would be paramagnetic at all but the lowest temperatures.", "An order of the f orbitals strains the crystal by up to 0.2%, which is averaged out in the structure that is given.", "The electrons with a U may settle in several states, and this is the lowest that a search found in this cell."]}, "run_times": {"this_property": ["r²SCAN+U single point with density of states (10 atoms, 5×5×5 k-mesh, 10×10×10 k-mesh for the density of states, spin-polarised): 80 s on 16 vCPUs (Intel Xeon)."]}}